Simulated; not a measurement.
{"formula": "Rb3La2UTe6", "space_group": "C2/m", "property": "refractive index and optical absorption", "method": {"name": "r²SCAN+rVV10 by independent particles, moved to HSE06's gap, without excitons, local fields, phonons or spin–orbit coupling", "program": "dft", "known_error": "We have no test on magnets, and in our tests on 54 other crystals with direct gaps over 1.2 eV, it missed the refractive index measured below the gap by 3% on average."}, "notes": ["Spin–orbit coupling, which is left out, splits a partly filled f shell, and may change the gap and this spectrum markedly.", "The onsets share the error of HSE06's gap. We have no test on such magnets, and in our tests on four magnetic dioxides of actinides HSE06 missed the measured gap by 0.3 eV on average.", "Coordinates of k are in the reciprocal axes of the conventional cell.", "The remaining notes are on the crystal's structure and ground state.", "A partly filled 5f shell has several states in r²SCAN, and a calculation can end in one that is up to 0.1 eV per atom above the lowest, with another gap and another ranking of the magnetic orders.", "The ground state's moments on uranium are the spins alone, without the orbital moments that spin–orbit coupling brings. The real moments on uranium, and their order, may be quite different, or they may vanish.", "With moments on an open 5f shell, the gap in r²SCAN+rVV10 was typically one to two thirds of HSE06's in our tests, both without spin–orbit coupling, which may narrow them.", "With spin–orbit coupling a gap in r²SCAN+rVV10 is usually too narrow, so it needn't be nearer the real one than the gap without.", "r²SCAN+rVV10 can choose the wrong magnetic order, or give one to a crystal that really has none."], "caution": "Some of these results are doubtful; see the notes after them.", "structure": {"cell": {"a": 8.113, "b": 14.053, "c": 8.847, "beta": 107.8}, "sites": [["Rb", "2a", 0, 0, 0], ["Rb", "4g", 0, 0.332, 0], ["La", "4h", 0, 0.1665, 0.5], ["U", "2d", 0, 0.5, 0.5], ["Te", "4i", 0.2406, 0, 0.7097], ["Te", "8j", 0.2344, 0.3353, 0.7091]], "relaxed_in": "r²SCAN+rVV10", "starting_structure": "a calculated one from the Alexandria database"}, "values": {"refractive_index_at_long_wavelengths": 2.38, "electronic_permittivity": 5.66, "refractive_index_at_589_nm": 2.37, "refractive_index_at_589_nm_by_polarisation": {"nearly perpendicular to the ab plane": 2.34, "along b": 2.38, "at 5° from a": 2.38}, "birefringence_at_long_wavelengths": 0.179, "birefringence_at_589_nm": 0.037, "abbe_number": null, "onset_of_direct_absorption_at_1_per_μm_eV": 1.46, "onset_above_band_gap_eV": 0.04, "onset_of_direct_absorption_at_10_per_μm_eV": 3.45, "direct_absorption_at_589_nm_per_μm": 2.8, "efficiency_of_an_ideal_solar_cell_0.5_μm_thick_by_direct_absorption_percent": 27.7}, "ground_state": {"method": "r²SCAN+rVV10", "program": "dft", "energy_above_hull_meV_per_atom": 0, "magnetic_order": "ferromagnetic", "kind_of_order_is_decided_in_this_method": false}, "notes_on_the_results": {"notes": ["Every transition is moved up by 0.91 eV, which makes the least direct gap 1.46 eV, as in HSE06. The band gap in HSE06 is 1.42 eV, and without phonons nothing is absorbed between the two.", "The transition across r²SCAN+rVV10's least direct gap, at the zone-boundary point k = (0, 1, 0), is weak: its Kane energy 2|p|²/m is 0.17 eV, as a mean over polarisations. That is summed over the 2 transitions within about 0.03 eV of the lowest. The first transition at that point whose mean Kane energy is 1 eV or more lies 1.87 eV higher.", "The polarisations' onsets lie close together: their spread, from where one reaches 1 per μm to where all do, is 0.03 eV.", "Up to 8 eV, the mean ε₂, smoothed by 0.1 eV, has peaks of 1.3 at 1.8 eV, 7.7 at 3.8 eV and 8.5 at 6.3 eV.", "Light of 589 nm lies above the direct gap, so the index there is the real part of a complex one, which we haven't tested and which can change fast with the wavelength. The mean index rises by 0.1010 from 656 to 486 nm, for an Abbe number of 13.5, which doesn't count, since the crystal absorbs at or near those wavelengths.", "Sunlight (AM1.5G) offers 31.9 mA/cm² above the band gap of 1.42 eV, of which a film 500 nm thick on a mirror, with no reflection at its front, absorbs 26.8. With only the radiative loss of a perfect absorber with that gap, a film's efficiency would be 27.7%. That is as uncertain as the absorption near the edge.", "The shift exceeds the gap that it corrects, so the strength of the absorption near the edge is uncertain. Where that absorption is strong, the index is uncertain too, even at long wavelengths. In a magnet one shift for all transitions is crude, and those within an ion's own shell, which colour many such crystals, are missing. With uranium, spin–orbit coupling could lower the edge by anything from almost nothing to about 1.2 eV, and no value from this spectrum is corrected for that. If p, d or f levels of uranium and Te form a band edge, spin–orbit coupling mixes them, which can brighten a weak or forbidden transition, though not one that parity forbids. r²SCAN+rVV10 misplaces the f levels of La and uranium, so the transitions from or to them are unreliable.", "The remaining notes are on the crystal's structure and ground state.", "The magnetic order is undecided, since the lowest states are too close to rank with confidence.", "The gap depends on the order: in r²SCAN+rVV10 and on the same k-points, another state, with opposed spins and no net moment, has a gap that is 0.05 eV wider.", "The magnetic order is in doubt, since the runs that ranked the orders may have filled the orbitals differently."]}, "run_times": {"this_property": ["HSE06 single point with band energies, 2 runs (12 atoms, 18 k-points, bands at 5 k-points, spin-polarised): 10 to 17 min each on 16 vCPUs.", "PBEsol+U single point, 2 runs (12 atoms, 6 k-points, spin-polarised): 27 to 56 s each on 4 vCPUs (Intel Xeon).", "PBEsol+U search for the lowest filling of the orbitals (12 atoms, 6 k-points, spin-polarised, light settings): 3.0 min on 4 vCPUs (Intel Xeon).", "r²SCAN+rVV10 single point with independent-particle optics (12 atoms, 100 k-points, 117 empty bands, k·p interpolation between the k-points, spin-polarised): 24 min on 32 vCPUs (Intel Xeon).", "r²SCAN+rVV10 single point with independent-particle optics (12 atoms, 100 k-points, 1 k-point for the optics, 58 empty bands, spin-polarised): 11 min on 16 vCPUs (Intel Xeon).", "Together these used 23 vCPU-hours."]}}